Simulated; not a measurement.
{"formula": "C14H16F3NO2", "space_group": "P-1", "property": "Bader charges", "method": {"name": "r²SCAN+rVV10, with Bader's analysis of the density", "program": "our DFT code", "known_error": "In our tests on over 100 crystals, our DFT code's and VASP's mean charges of an element differed by 0.01 e in the median, and by about 0.3 e at most, in perchlorates, where our DFT code's match a calculation with all the electrons."}, "notes": ["Sites are numbered by element in the order of the structure's list, and are given only where an element's atoms differ by 0.05 e or more.", "A Bader charge is not an oxidation state: in a salt it's usually smaller, and in an alloy it also counts how the atoms share the space.", "Our own script averages the atoms' charges, and gives any maximum of the density on a bond between two like atoms of a non-metal or metalloid to those atoms.", "The remaining notes are on the crystal's structure and ground state.", "In a crystal of molecules, the gap in r²SCAN+rVV10 was typically 35 to 45% narrower than by G₀W₀ in our tests."], "values": {"mean_charges_e": {"C": 0.28, "H": 0.11, "O": -1.26, "N": -1.14, "F": -0.68}, "charges_of_unlike_sites_e": {"C1": 1.87, "C2": -0.02, "C3": 1.83, "C4": -0.07, "C5": -0.04, "C6": 0.29, "C7": -0.05, "C8": -0.02, "C9": 0.02, "C10": 0.28, "C11": -0.03, "C12": -0.03, "C13": -0.05, "C14": -0.04, "H1": 0.03, "H2": 0.04, "H3": 0.02, "H4": 0.03, "H5": 0.06, "H6": 0.05, "H7": 0.05, "H8": 0.02, "H9": 0.07, "H10": 0.06, "H11": 0.53, "H12": 0.52, "H13": 0.12, "H14": 0.06, "H15": 0.07, "H16": 0.05}, "mean_basin_volumes_Å3": {"C": 9.0, "H": 6.0, "O": 17.8, "N": 10.2, "F": 15.3}}, "structure": {"cell": {"a": 6.294, "b": 9.209, "c": 12.472, "alpha": 106.35, "beta": 99.97, "gamma": 107.68}, "sites": [["C", "2i", 0.0087, 0.3171, 0.4565], ["C", "2i", 0.1056, 0.6552, 0.9526], ["C", "2i", 0.1298, 0.7416, 0.4616], ["C", "2i", 0.2572, 0.1507, 0.8746], ["C", "2i", 0.2695, 0.1118, 0.7603], ["C", "2i", 0.3023, 0.1786, 0.245], ["C", "2i", 0.3131, 0.7714, 0.1673], ["C", "2i", 0.323, 0.7321, 0.0521], ["C", "2i", 0.3804, 0.135, 0.1359], ["C", "2i", 0.4384, 0.4706, 0.2721], ["C", "2i", 0.4363, 0.2713, 0.089], ["C", "2i", 0.4581, 0.2298, 0.9686], ["C", "2i", 0.4628, 0.4223, 0.1519], ["C", "2i", 0.4862, 0.1517, 0.7396], ["H", "2i", 0.0489, 0.3683, 0.0169], ["H", "2i", 0.0961, 0.5408, 0.8913], ["H", "2i", 0.0998, 0.7344, 0.9018], ["H", "2i", 0.0892, 0.1216, 0.8921], ["H", "2i", 0.1123, 0.0522, 0.6881], ["H", "2i", 0.125, 0.1762, 0.2256], ["H", "2i", 0.1446, 0.7414, 0.1842], ["H", "2i", 0.2432, 0.0262, 0.0691], ["H", "2i", 0.271, 0.4833, 0.273], ["H", "2i", 0.3118, 0.0969, 0.2927], ["H", "2i", 0.3895, 0.3664, 0.3983], ["H", "2i", 0.3767, 0.6458, 0.6502], ["H", "2i", 0.4254, 0.4138, 0.6705], ["H", "2i", 0.5008, 0.5183, 0.1156], ["H", "2i", 0.5019, 0.8767, 0.349], ["H", "2i", 0.5317, 0.1005, 0.1528], ["O", "2i", 0.1017, 0.6658, 0.6289], ["O", "2i", 0.2178, 0.3356, 0.4864], ["N", "2i", 0.4525, 0.3471, 0.3252], ["F", "2i", 0.0143, 0.6603, 0.3482], ["F", "2i", 0.1707, 0.9012, 0.4812], ["F", "2i", 0.3383, 0.7269, 0.4781]], "relaxed_in": "r²SCAN+rVV10", "starting_structure": "a measured one from the Crystallography Open Database"}, "ground_state": {"method": "r²SCAN+rVV10", "program": "our DFT code", "energy_above_hull_meV_per_atom": 210, "magnetic_order": "none"}, "notes_on_the_results": {"notes": ["The remaining notes are on the crystal's structure and ground state.", "Its volume ends 6% smaller than in the measured structure from which it began. The calculation leaves out thermal and zero-point expansion."]}, "run_times": {"this_property": ["Our DFT code, r²SCAN+rVV10 single point with Bader charges (72 atoms, 72 k-points): 67 s on 16 vCPUs (Intel Xeon)."]}}